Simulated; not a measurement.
{"formula": "Ca2LaZn2", "space_group": "Cmcm", "property": "magnetic ground state among collinear orders", "method": {"name": "r²SCAN", "program": "dft", "known_error": "On metals with no moment on V to Ni or in an f shell in our tests, it told rightly whether a magnet has a net moment or is an antiferromagnet in 4 of 7, gave moments to 7 of 18 that have no magnetic order, and made weak magnets' moments several times too large. Its competing phases and elements may have used any of our builds. Put on one zero, their energies agreed within 0.13 meV per atom in nine of ten, but about one magnetic run in fifty ended in another state."}, "values": {"magnetic_order": "none", "kind_of_order_is_decided_in_this_method": true, "net_moment_μB_per_formula_unit": 0.0}, "structure": {"cell": {"a": 3.694, "b": 29.202, "c": 5.292}, "sites": [["Ca", "4c", 0, 0.0419, 0.25], ["Ca", "4c", 0, 0.2184, 0.25], ["La", "4c", 0, 0.8651, 0.25], ["Zn", "4c", 0, 0.4501, 0.25], ["Zn", "4c", 0, 0.6277, 0.25]], "relaxed_in": "r²SCAN", "starting_structure": "a calculated one from the Alexandria database"}, "ground_state": {"method": "r²SCAN", "program": "dft", "energy_above_hull_meV_per_atom": 68}, "notes_on_the_results": {"notes": ["No lower state came from starting with parallel spins."]}}